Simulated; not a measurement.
{"property": "core-level binding energies and their shifts (XPS)", "surface": "Ir(111), with a quarter layer of O in fcc hollows (2×2)", "species": "aniline (aniline), adsorbed whole. 5 of its C are each bonded to 1 Ir of the surface; 1 of its C is bonded to 1 O of the surface; its N is bonded to 1 Ir of the surface. Within the slab 2 Ir–O bonds opened.", "structure_from": "r²SCAN+rVV10 in our DFT code relaxed it, after a search with a learned potential. It's the lowest structure found in which the adsorbate stays whole, and its reactions, which may lead lower, weren't searched for. In that functional it lies at -2.12 eV from the clean slab and the free adsorbate.", "series": ["Core levels after adsorption of ammonia and the primary amines, RNH2, on Ir(111), with a quarter layer of O in fcc hollows (2×2), changing the group R", "Core levels after adsorption of substituted benzenes on Ir(111), with a quarter layer of O in fcc hollows (2×2), changing the substituent", "Core levels after adsorption of aniline on metals with adsorbed O, changing the metal, with its usual cover of O"], "slab": "The slab was cut from the bulk crystal, with 4 atomic layers. The lowest 2 are held at the bulk's places. Here its cell has 64 Ir, 4 O, N, 6 C and 7 H in all, on 1.02 nm², which makes 0.98 of the added species per nm².", "definition": "A binding energy is the energy that takes one electron out of that atom's core shell, with the other electrons relaxed and the nuclei held, as in the main line of an X-ray photoelectron spectrum (XPS). It counts from the Fermi level. For a shift from a gas, the clean face's work function is added. A shift is this line less the other, so that a positive one is a higher binding energy. Its initial-state part is the change in the depth of the shell's Kohn–Sham level without a hole, and its final-state part is the rest, which is negative where the hole is better screened. Satellites, multiplets and vibrations are left out.", "method": "Plane-wave PAW DFT in VASP 6.6.1, in r²SCAN, RPBE and PBEsol, all on that one structure, with a cutoff of 450 eV, real-space projectors, Gaussian smearing of 0.15 eV, a shifted 3×3 mesh, and the Coulomb kernel cut off across the vacuum. The PAW files are Ir, O, N_GW, C and H. Each energy is the difference of two self-consistent total energies, with and without the hole (ΔSCF). The hole is spherical and has no spin, and the rest of the core is frozen. The runs have no spin. The electron goes to the Fermi level. Our own classical correction, for a charge and its mirror image with the calculated dipole, takes out the repulsion of the hole's periodic images. Charges are Bader's, from critic2, and count the hole's own. They're only a rough guide to a shift, since a hole makes its atom's basin swell, and the border between two atoms of one element moves easily. So a species' gain of Bader electrons overstates what the hole draws from the slab, most of all where its atom is bonded to the surface. A bond here is a distance within about 0.4 Å of the sum of two covalent radii.", "scale": "The calculation gives only differences, so each functional is made to match one measured line of each element, which no shift depends on: N 1s at 405.52 eV in NH3 gas (as given by Jana and Herbert, 2023); C 1s at 290.84 eV in CH4 gas (as given by Wang and Chong, 2025); Ir 4f7/2 at 60.8 eV from the Fermi level in iridium (as given by the X-Ray Data Booklet); O 1s at 539.9 eV in H2O gas (as given by Ozaki et al., 2016).", "known_errors": "Our lab check was on faces of metals, clean and with atoms or small molecules. r²SCAN missed 19 measured shifts of the substrate's own top atoms by 0.07 eV on average, or 20% of their mean size (RPBE by 0.06 eV and PBEsol by 0.06 eV), and by 0.1 at most, and had the right sign in 15 of the 15 of 0.2 eV or more. It missed 34 binding energies by 0.20 eV on average, or 0.05% (RPBE by 0.26 eV and PBEsol by 0.27 eV), and by 0.7 at most. In a change of those from one species or surface to another it missed by 0.29 eV, or 23% of the changes' mean size. That met our own marks. It had no case like this one, with such a species on this sort of substrate, so these values' errors may be larger. On the molecules by which we chose the PAW files, r²SCAN's shifts differed on average from those of all-electron PySCF, whose whole core relaxes, by 0.04 eV for N (1%; 8 molecules; 0.02 eV in the final-state part alone), 0.05 eV for C (1%; 10 molecules; 0.03 eV in the final-state part alone) and 0.03 eV for O (2%; 8 molecules; 0.05 eV in the final-state part alone). No all-electron calculation has tested the frozen core of Ir. In tests on Al, Cu or Ru, a line moved by 0.02 eV on average and 0.07 at most with the holes twice as far apart, at the same coverage (6 holes, in PBEsol); by 0.01 eV on average and 0.02 at most with a finer k-mesh (6 holes, in PBEsol); by 0.04 eV on average and 0.14 at most with a cutoff of 600 eV and exact projectors (6 holes, in r²SCAN). At the top of a tall species the holes' distance moved one by 0.11 eV. No thicker slab of a metal was tested. No shift of a surface species from a free molecule was checked against measurements, and such a one also has the error of the face's vacuum level. The lines are for this coverage, and include the field of the species in the other cells. In three PBEsol tests outside metals, a quarter of the coverage moved a line by 0.14 to 0.37 eV, or 14 to 27% of the species' change to the vacuum level. A line also depends on its structure: bonds 0.02 Å shorter moved one molecule's Hf 4f by 0.22 eV.", "substrate": {"about": "Its own lines are of a hole in a supercell of 64 atoms of the bulk crystal, at the slab's calculated lattice. The scales' crystals have lattices of their own, so even a pure metal's line can differ a little from the one that sets its scale.", "binding_energy_eV": {"Ir 4f7/2": {"r²SCAN": 60.81, "RPBE": 60.81, "PBEsol": 60.81}}, "clean_face's_work_function_eV": {"r²SCAN": 5.71, "RPBE": 5.47, "PBEsol": 5.73}, "work_function_with_the_species_in_r²SCAN_eV": 4.12}, "lines": [{"line": "N 1s", "atom": "N1", "which_is": "N in aniline, bonded to 2 H and C, and to Ir of the surface", "atoms_like_it_with_itself": 1, "bond_lengths_ang": {"H": [1.02, 1.02], "C": [1.44], "surface Ir": [2.14]}, "height_over_the_clean_face's_outermost_heavy_atom_ang": 1.0, "binding_energy_eV": {"r²SCAN": 400.31, "RPBE": 400.34, "PBEsol": 400.36}, "shifts": [{"from": "free aniline's N bonded to 2 H and C", "eV": {"r²SCAN": 0.74, "RPBE": 0.6, "PBEsol": 0.79}, "initial-state_part_in_r²SCAN_eV": 3.73, "final-state_part_in_r²SCAN_eV": -2.99}], "in_r²SCAN": {"bader_charge_without_and_with_the_hole_e": [-1.16, -1.28], "species'_gain_of_bader_electrons_with_the_hole": 0.69, "correction_for_the_hole's_images_already_included_eV": -0.01}}, {"line": "C 1s", "atom": "C2", "which_is": "C in aniline, bonded to H and 2 C, and to Ir of the surface", "atoms_like_it_with_itself": 4, "bond_lengths_ang": {"H": [1.09], "C": [1.47, 1.47], "surface Ir": [2.13]}, "height_over_the_clean_face's_outermost_heavy_atom_ang": 0.8, "binding_energy_eV": {"r²SCAN": 284.31, "RPBE": 284.38, "PBEsol": 284.47}, "shifts": [{"from": "free aniline's C bonded to H and 2 C (the mean of 4 such atoms, at 289.87 eV in r²SCAN, which lie from 289.69 to 290.07)", "eV": {"r²SCAN": 0.15, "RPBE": 0.07, "PBEsol": 0.25}, "initial-state_part_in_r²SCAN_eV": 2.76, "final-state_part_in_r²SCAN_eV": -2.61}], "in_r²SCAN": {"bader_charge_without_and_with_the_hole_e": [-0.01, -1.1], "species'_gain_of_bader_electrons_with_the_hole": 0.86, "range_of_the_like_atoms'_initial-state_shifts_from_this_one_eV": [-0.27, 0.29], "correction_for_the_hole's_images_already_included_eV": -0.01}}, {"line": "C 1s", "atom": "C3", "which_is": "C in aniline, bonded to 2 C and N, and to Ir of the surface", "atoms_like_it_with_itself": 1, "bond_lengths_ang": {"C": [1.41, 1.47], "N": [1.44], "surface Ir": [2.24]}, "height_over_the_clean_face's_outermost_heavy_atom_ang": 0.9, "binding_energy_eV": {"r²SCAN": 285.74, "RPBE": 285.72, "PBEsol": 285.85}, "shifts": [{"from": "free aniline's C bonded to N and 2 C", "eV": {"r²SCAN": 0.11, "RPBE": 0.0, "PBEsol": 0.18}, "initial-state_part_in_r²SCAN_eV": 3.11, "final-state_part_in_r²SCAN_eV": -3.0}], "in_r²SCAN": {"bader_charge_without_and_with_the_hole_e": [0.2, -0.81], "species'_gain_of_bader_electrons_with_the_hole": 0.9, "correction_for_the_hole's_images_already_included_eV": 0.0}}, {"line": "C 1s", "atom": "C4", "which_is": "C in aniline, bonded to H and 2 C, and to O of the surface", "atoms_like_it_with_itself": 1, "bond_lengths_ang": {"H": [1.11], "C": [1.51, 1.52], "surface O": [1.39]}, "height_over_the_clean_face's_outermost_heavy_atom_ang": 1.4, "binding_energy_eV": {"r²SCAN": 285.64, "RPBE": 285.65, "PBEsol": 285.71}, "shifts": [{"from": "free aniline's C bonded to H and 2 C (the one at 290.08 eV in r²SCAN, 1.39 and 1.39 Å from its heavy neighbours)", "eV": {"r²SCAN": 1.27, "RPBE": 1.16, "PBEsol": 1.31}, "initial-state_part_in_r²SCAN_eV": 3.3, "final-state_part_in_r²SCAN_eV": -2.03}], "in_r²SCAN": {"bader_charge_without_and_with_the_hole_e": [0.66, -0.52], "species'_gain_of_bader_electrons_with_the_hole": 1.15, "correction_for_the_hole's_images_already_included_eV": -0.03}}, {"line": "Ir 4f7/2", "atom": "Ir5", "which_is": "surface Ir bonded to 9 Ir, and to 2 C of the species", "atoms_like_it_with_itself": 2, "bond_lengths_ang": {"Ir": "2.68 to 2.79", "species C": [2.17, 2.24]}, "height_over_the_clean_face's_outermost_heavy_atom_ang": -1.1, "binding_energy_eV": {"r²SCAN": 60.74, "RPBE": 60.74, "PBEsol": 60.73}, "shifts": [{"from": "the substrate's own line", "eV": {"r²SCAN": -0.07, "RPBE": -0.07, "PBEsol": -0.08}, "initial-state_part_in_r²SCAN_eV": -0.27, "final-state_part_in_r²SCAN_eV": 0.2}], "in_r²SCAN": {"bader_charge_without_and_with_the_hole_e": [0.06, -0.1], "correction_for_the_hole's_images_already_included_eV": 0.0}}, {"line": "O 1s", "atom": "O6", "which_is": "surface O bonded to Ir, and to C of the species", "atoms_like_it_with_itself": 1, "bond_lengths_ang": {"Ir": [2.02], "species C": [1.39]}, "height_over_the_clean_face's_outermost_heavy_atom_ang": 0.8, "binding_energy_eV": {"r²SCAN": 529.67, "RPBE": 529.77, "PBEsol": 529.93}, "in_r²SCAN": {"bader_charge_without_and_with_the_hole_e": [-1.01, -0.68], "correction_for_the_hole's_images_already_included_eV": -0.01}}, {"line": "Ir 4f7/2", "atom": "Ir7", "which_is": "surface Ir bonded to O and 9 Ir, and to N of the species", "atoms_like_it_with_itself": 1, "bond_lengths_ang": {"O": [2.09], "Ir": "2.65 to 2.92", "species N": [2.14]}, "height_over_the_clean_face's_outermost_heavy_atom_ang": -1.1, "binding_energy_eV": {"r²SCAN": 60.93, "RPBE": 60.91, "PBEsol": 60.92}, "shifts": [{"from": "the substrate's own line", "eV": {"r²SCAN": 0.13, "RPBE": 0.11, "PBEsol": 0.11}, "initial-state_part_in_r²SCAN_eV": 0.07, "final-state_part_in_r²SCAN_eV": 0.06}], "in_r²SCAN": {"bader_charge_without_and_with_the_hole_e": [0.34, 0.17], "correction_for_the_hole's_images_already_included_eV": 0.0}}, {"line": "Ir 4f7/2", "atom": "Ir8", "which_is": "surface Ir bonded to 9 Ir, and to C of the species", "atoms_like_it_with_itself": 1, "bond_lengths_ang": {"Ir": "2.68 to 2.78", "species C": [2.13]}, "height_over_the_clean_face's_outermost_heavy_atom_ang": -1.2, "binding_energy_eV": {"r²SCAN": 60.38, "RPBE": 60.39, "PBEsol": 60.4}, "shifts": [{"from": "the substrate's own line", "eV": {"r²SCAN": -0.43, "RPBE": -0.41, "PBEsol": -0.41}, "initial-state_part_in_r²SCAN_eV": -0.55, "final-state_part_in_r²SCAN_eV": 0.12}], "in_r²SCAN": {"bader_charge_without_and_with_the_hole_e": [0.05, -0.12], "correction_for_the_hole's_images_already_included_eV": 0.0}}], "agreement_of_the_functionals": {"shifts_whose_sign_they_agree_on": 4, "shifts_whose_sign_they_disagree_on": 0, "other_shifts_within_0.1_eV_of_zero_in_one_or_more": 3, "their_mean_span": "0.11 eV, or 26% of the shifts' mean size"}, "clean_face's_top_atoms'_binding_energies_in_r²SCAN_eV": ["O bonded to 3 Ir, 0.0 Å deep: 530.22", "Ir bonded to O and 9 Ir, 1.2 Å deep: 60.71", "Ir bonded to 9 Ir, 1.3 Å deep: 60.08", "Ir bonded to 12 Ir, 3.4 Å deep: 60.88"], "structure": {"about": "In Å, with z along the outward normal. The atoms with lines are numbered, and the rest of the species and the slab's nearest atoms follow.", "cell_ang": [[10.844, 0.0, 0.0], [-5.422, 9.391, 0.0], [0.0, 0.0, 21.0]], "atoms": ["N1 0.00 0.00 0.00", "C2 -1.15 -2.17 -0.12", "C3 -1.25 -0.70 -0.08", "C4 -3.75 -0.70 0.42", "Ir5 -2.07 -0.10 -2.07", "O6 -4.85 -0.09 -0.17", "Ir7 0.64 -0.04 -2.04", "Ir8 -0.70 -2.48 -2.18", "C -2.47 0.02 0.06", "C -3.68 -2.18 0.08", "C -2.44 -2.86 -0.02", "H 0.73 -0.51 0.49", "H -0.09 0.95 0.34", "H -2.42 1.05 0.41", "H -3.90 -0.62 1.51", "H -4.53 -2.75 0.43", "H -2.40 -3.91 0.23", "H -0.35 -2.60 0.49", "Ir -4.77 -0.12 -2.18", "O 2.15 -1.00 -0.96", "Ir -3.42 -2.52 -2.05", "Ir -2.06 -4.86 -2.21", "Ir -0.69 2.25 -2.20", "Ir 2.03 2.23 -2.23", "Ir -2.03 -1.70 -4.36", "Ir -3.40 2.22 -2.24", "O -0.65 -5.62 -0.89", "Ir 0.67 -1.70 -4.36", "Ir -0.68 -4.03 -4.39", "Ir 0.72 -4.81 -2.16", "Ir -0.67 0.65 -4.35", "Ir -3.39 0.63 -4.36", "Ir 2.05 -2.60 -2.16", "Ir 2.02 0.63 -4.37", "Ir 3.45 -0.09 -2.18", "Ir -6.10 -2.49 -2.23", "O -0.70 3.80 -0.86", "Ir 4.72 2.20 -2.19", "Ir -4.73 -4.84 -2.17"]}, "run_times": ["the ground state of a slab in VASP, in PBEsol and then RPBE and then r²SCAN (82 atoms): 1,786 s on 16 vCPUs (Intel Xeon).", "a core hole of a slab in VASP, in PBEsol and then RPBE and then r²SCAN, 8 runs (82 atoms): 1,408 to 2,984 s each on 16 vCPUs (AMD EPYC, Intel Xeon)."]}